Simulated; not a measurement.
{"formula": "Y4CSeS2", "space_group": "P2/m", "property": "Bader charges", "method": {"name": "r²SCAN, with Bader's analysis of the density", "program": "our DFT code", "known_error": "In our tests on over 100 crystals, our DFT code's and VASP's mean charges of an element differed by 0.01 e in the median, and by about 0.3 e at most, in perchlorates, where our DFT code's match a calculation with all the electrons."}, "notes": ["Sites are numbered by element in the order of the structure's list, and are given only where an element's atoms differ by 0.05 e or more.", "A Bader charge is not an oxidation state: in a salt it's usually smaller, and in an alloy it also counts how the atoms share the space.", "Our own script averages the atoms' charges, and gives any maximum of the density on a bond between two like atoms of a non-metal or metalloid to those atoms.", "Electrons between the atoms, as in an electride, count as an atom's unless the density has a maximum there."], "structure": {"cell": {"a": 6.713, "b": 3.838, "c": 6.851, "beta": 108.92}, "sites": [["Y", "2m", 0.2381, 0, 0.7806], ["Y", "2n", 0.2215, 0.5, 0.2152], ["C", "1a", 0, 0, 0], ["Se", "1f", 0, 0.5, 0.5], ["S", "1e", 0.5, 0.5, 0], ["S", "1g", 0.5, 0, 0.5]], "relaxed_in": "r²SCAN", "starting_structure": "a calculated one from the Alexandria database"}, "values": {"mean_charges_e": {"Y": 1.78, "C": -2.39, "Se": -1.54, "S": -1.6}, "charges_of_unlike_sites_e": {"Y1": 1.75, "Y2": 1.82, "S1": -1.68, "S2": -1.52}, "mean_basin_volumes_Å3": {"Y": 15.0, "C": 22.2, "Se": 28.9, "S": 27.8}}, "ground_state": {"method": "r²SCAN", "program": "our DFT code", "energy_above_hull_meV_per_atom": 40, "magnetic_order": "none"}, "run_times": {"this_property": ["Our DFT code, r²SCAN single point with Bader charges (8 atoms, 560 k-points): 14 s on 16 vCPUs (AMD EPYC)."]}}